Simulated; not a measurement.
{"material": "amorphous SiO₂/largely crystalline HfO₂ with an oxide layer of 50% In and 50% Li", "family": "dipole layers between amorphous silica and largely crystalline hafnia", "design": {"dopant": "Li", "codopant": "In", "share": 50}, "added_cations_1e14_per_cm2": {"In": 3.63, "Li": 3.63}, "method": "Learned potentials made this structure. NEP89 quenched the two films, and PET-MAD relaxed them, and then, with every mass set to 25 u, melted the middle of the stack at 5000 K, held it at 3200 K for 4.5 ps, cooled it to 1400 K in 9 ps and then to 100 K, and relaxed it. r²SCAN at 500 eV (PAW, Γ point, dipole correction) then relaxed it for up to 12 steps, towards 0.12 eV/Å. Atoms tagged 0 stayed where the potentials put them, and those tagged 2 moved as one body. The undoped stacks' and crystalline oxides' values were calculated beforehand in the DFT code, with the same PAW files. A threshold shift is the vacuum step of a blank, which is the same stack with a layer of HfO₂, less this stack's.", "check_against_measurements": "This method missed its check: for six elements, differences between mean shifts were 0.32 V off, where 0.25 was allowed and predicting no change gives 0.44. That supports a large change's direction, and not its size. The other quantities are unchecked. No measured shift was compared for In. No measured shift was compared for Li.", "limits": "There is no silicon channel, gate metal or fixed charge, and the layer was put at the interface by hand. The potentials have no explicit long-range electrostatics. PET-MAD's energies favour large dipoles more than r²SCAN's do, so it probably exaggerates differences between layers. The slab's free faces can set its gap. The melt's height is fixed by an assumed volume for each oxide, which the added thickness mostly repeats.", "note": "This is one small glass. Its step scatters from glass to glass by 0.6 to 1.2 V, depending on the layer, so only the mean of many is a prediction. A state's shares are as the DFT code divides it among the atoms, and another division would give other shares.", "zero_of_the_shifts": "The blank only adds HfO₂ to HfO₂, which should shift nothing, yet its vacuum step lies 0.26 ± 0.05 V from that of the stack with no layer, for an unknown cause. So the zero of these shifts is unsure by about that much, and those from the blank were mostly more negative than the measured ones.", "threshold_shift_of_all_cells_V": {"mean": -0.662, "standard_error": 0.074, "cells": 127, "mean_from_the_stack_with_no_layer": -0.394}, "r2SCAN": {"vacuum_step_hafnia_less_silica_eV": -1.638, "slab_gap_eV": 3.067, "highest_filled_state_shares": {"Si": 0.0, "O": 0.96, "Hf": 0.04, "In": 0.0, "Li": 0.0}, "lowest_empty_state_shares": {"Si": 0.02, "O": 0.52, "Hf": 0.06, "In": 0.38, "Li": 0.01}, "threshold_shift_V": -0.056, "largest_force_left_eV_per_angstrom": 0.085, "dopants": {"In": {"effective_coordination_number": 4.23, "oxygen_bond_angstrom": 2.107, "share_of_its_oxygens_on_Si": 0.47, "share_of_its_oxygens_on_Hf": 0.65}, "Li": {"effective_coordination_number": 3.26, "oxygen_bond_angstrom": 1.967, "share_of_its_oxygens_on_Si": 0.45, "share_of_its_oxygens_on_Hf": 0.64}}, "Si_O_Si_bridges": 43, "oxygens_on_one_Si": 11, "O_O_bonds": 0}, "structure_from_the_learned_potentials": {"cell_angstrom": [10.5, 10.5, 28.0], "elements": "Si O O O O O Si O O O O O Si Si O Si O O O Si O O O Si O Si Si Si O O Si Si O Si Si Si O O O Si Si O Si O O Si O O O O O Si O Si O O O O Si O Si O Si O O O O O O O O O O O O O O O Hf Hf O O O O O Hf Hf Hf Hf O O O O O O O Hf O Hf Hf O Hf O Hf Hf O O O O O Hf O O O O O O Hf O O O Hf O O Hf Hf O Hf O O Hf O Hf Hf O Hf O O O O O O Hf Hf O In In In In Li O O O Li O Li O O O Li", "tags": "1101111100111111100001001000011101100010000010000010101010100010111001111112221212212121112122112122222122211121121221121211111222122122111222111111111111111111", "positions_angstrom": [[10.241, 1.328, 11.779], [1.082, 4.445, 14.439], [5.498, 1.942, 7.664], [4.867, 7.642, 11.694], [1.134, 0.496, 11.815], [3.547, 8.308, 9.555], [2.672, 6.981, 9.227], [2.9, 10.47, 17.092], [8.62, 5.064, 6.564], [3.021, 6.167, 7.87], [3.532, 1.286, 12.383], [7.312, 4.064, 11.285], [4.916, 8.616, 10.383], [6.103, 3.471, 12.184], [5.736, 5.883, 10.361], [7.666, 7.231, 14.858], [8.174, 6.439, 11.597], [2.45, 4.68, 5.661], [6.457, 4.384, 7.893], [3.416, 8.642, 6.125], [3.221, 0.674, 7.304], [8.136, 5.722, 9.177], [1.993, 8.897, 6.921], [6.089, 3.212, 6.842], [9.621, 2.869, 15.359], [8.752, 9.887, 7.186], [2.376, 6.126, 6.355], [6.188, 8.374, 7.676], [5.011, 3.895, 5.838], [3.842, 1.631, 9.779], [4.405, 5.984, 11.45], [4.559, 1.131, 11.151], [9.232, 0.253, 5.887], [7.309, 5.538, 10.567], [10.214, 3.628, 14.033], [0.744, 7.982, 7.448], [3.233, 3.182, 7.657], [9.786, 8.64, 7.359], [1.14, 7.518, 8.986], [7.53, 5.58, 7.68], [8.826, 3.444, 6.465], [0.48, 1.343, 7.504], [0.002, 1.269, 5.944], [3.533, 9.895, 5.095], [3.045, 5.92, 10.416], [3.462, 3.5, 6.057], [7.404, 2.807, 5.994], [4.726, 8.61, 7.058], [8.807, 0.345, 8.505], [3.287, 2.171, 5.15], [8.947, 7.413, 13.772], [3.953, 1.818, 8.206], [10.068, 1.771, 10.193], [2.821, 0.724, 5.698], [4.753, 4.413, 12.077], [9.991, 2.781, 5.538], [5.833, 2.016, 11.535], [9.069, 2.975, 8.007], [9.391, 6.228, 12.644], [6.768, 6.92, 7.258], [9.789, 1.638, 8.564], [0.836, 6.633, 6.517], [2.307, 0.378, 12.925], [7.237, 9.408, 7.012], [4.98, 10.104, 10.972], [9.12, 0.34, 12.484], [10.425, 2.65, 12.73], [3.229, 7.18, 5.444], [1.272, 0.677, 5.184], [9.214, 4.811, 13.462], [6.342, 3.314, 13.779], [6.125, 8.517, 9.292], [0.323, 6.431, 17.21], [5.636, 5.299, 19.002], [2.822, 7.114, 17.281], [10.071, 5.453, 22.856], [2.014, 5.459, 22.895], [7.582, 3.711, 21.087], [1.739, 5.822, 15.764], [0.866, 0.204, 22.476], [2.609, 9.311, 13.231], [10.108, 3.703, 20.899], [2.015, 8.952, 22.895], [3.822, 5.546, 15.459], [4.816, 5.465, 22.837], [2.113, 9.583, 15.369], [3.446, 8.958, 21.361], [1.586, 3.489, 18.847], [4.111, 5.412, 17.581], [0.579, 8.922, 18.351], [4.817, 1.964, 22.839], [3.176, 8.748, 19.228], [10.108, 7.205, 20.899], [4.857, 7.21, 20.879], [0.026, 9.595, 15.696], [2.38, 4.208, 17.165], [8.699, 5.461, 21.383], [5.612, 0.124, 17.258], [8.698, 1.961, 21.383], [0.866, 7.206, 22.478], [7.584, 7.213, 21.088], [6.107, 0.213, 22.471], [4.816, 8.962, 22.835], [4.43, 8.964, 17.542], [0.868, 3.704, 22.478], [2.328, 0.205, 21.077], [4.856, 3.708, 20.882], [8.369, 2.07, 19.22], [7.94, 8.701, 15.547], [5.849, 1.894, 19.064], [6.108, 3.712, 22.47], [7.795, 3.72, 17.234], [8.224, 7.349, 17.766], [7.256, 5.463, 22.9], [8.5, 9.28, 19.282], [2.33, 3.708, 21.08], [10.071, 8.961, 22.855], [9.335, 9.033, 17.413], [5.389, 7.107, 17.38], [2.018, 1.954, 22.895], [0.354, 6.527, 12.159], [6.108, 7.212, 22.468], [2.758, 5.453, 19.283], [5.955, 8.969, 19.054], [6.639, 7.103, 19.033], [9.053, 5.502, 17.491], [4.091, 8.881, 15.514], [3.448, 1.957, 21.363], [7.259, 1.964, 22.905], [7.58, 0.214, 21.089], [6.753, 3.602, 19.054], [7.256, 8.964, 22.901], [3.446, 5.46, 21.363], [7.043, 0.236, 18.823], [2.328, 7.208, 21.076], [8.698, 8.963, 21.382], [8.165, 5.396, 19.31], [3.082, 2.17, 19.201], [0.699, 1.747, 18.125], [4.855, 0.211, 20.882], [10.076, 1.955, 22.852], [10.106, 0.201, 20.896], [1.712, 7.4, 18.895], [9.473, 2.222, 17.359], [8.472, 0.389, 17.252], [9.253, 9.625, 14.087], [4.247, 1.667, 17.579], [6.607, 4.196, 15.522], [4.26, 7.372, 14.198], [3.684, 4.472, 13.751], [5.162, 3.602, 17.014], [10.25, 4.027, 18.093], [1.738, 7.538, 14.838], [1.731, 5.433, 11.802], [7.984, 5.836, 15.709], [1.624, 0.15, 18.739], [6.266, 6.884, 14.205], [3.327, 6.158, 12.818], [1.902, 0.854, 14.422], [1.728, 7.592, 12.893]]}, "structure_after_r2SCAN": {"cell_angstrom": [10.5, 10.5, 28.0], "elements": "Si O O O O O Si O O O O O Si Si O Si O O O Si O O O Si O Si Si Si O O Si Si O Si Si Si O O O Si Si O Si O O Si O O O O O Si O Si O O O O Si O Si O Si O O O O O O O O O O O O O O O Hf Hf O O O O O Hf Hf Hf Hf O O O O O O O Hf O Hf Hf O Hf O Hf Hf O O O O O Hf O O O O O O Hf O O O Hf O O Hf Hf O Hf O O Hf O Hf Hf O Hf O O O O O O Hf Hf O In In In In Li O O O Li O Li O O O Li", "tags": "1101111100111111100001001000011101100010000010000010101010100010111001111112221212212121112122112122222122211121121221121211111222122122111222111111111111111111", "positions_angstrom": [[10.328, 1.522, 11.724], [1.159, 4.672, 14.326], [5.498, 1.942, 7.664], [4.915, 7.712, 11.666], [1.251, 0.75, 11.721], [3.554, 8.346, 9.555], [2.692, 7.008, 9.215], [3.0, 10.72, 16.955], [8.62, 5.064, 6.564], [3.021, 6.167, 7.87], [3.68, 1.446, 12.374], [7.395, 4.193, 11.275], [4.931, 8.69, 10.362], [6.194, 3.549, 12.141], [5.766, 5.947, 10.329], [7.721, 7.461, 14.735], [8.192, 6.618, 11.521], [2.45, 4.68, 5.661], [6.457, 4.384, 7.893], [3.416, 8.642, 6.125], [3.221, 0.674, 7.304], [8.173, 5.759, 9.15], [1.993, 8.897, 6.921], [6.089, 3.212, 6.842], [9.687, 3.103, 15.233], [8.752, 9.887, 7.186], [2.376, 6.126, 6.355], [6.188, 8.374, 7.676], [5.011, 3.895, 5.838], [3.852, 1.658, 9.778], [4.445, 6.042, 11.424], [4.654, 1.221, 11.116], [9.232, 0.253, 5.887], [7.348, 5.648, 10.541], [10.294, 3.857, 13.919], [0.744, 7.982, 7.448], [3.233, 3.182, 7.657], [9.786, 8.64, 7.359], [1.155, 7.53, 8.984], [7.53, 5.58, 7.68], [8.826, 3.444, 6.465], [0.48, 1.343, 7.504], [0.002, 1.269, 5.944], [3.533, 9.895, 5.095], [3.097, 5.943, 10.385], [3.462, 3.5, 6.057], [7.404, 2.807, 5.994], [4.726, 8.61, 7.058], [8.807, 0.345, 8.505], [3.287, 2.171, 5.15], [9.01, 7.637, 13.655], [3.953, 1.818, 8.206], [10.096, 1.877, 10.147], [2.821, 0.724, 5.698], [4.851, 4.516, 12.118], [9.991, 2.781, 5.538], [5.937, 2.127, 11.406], [9.069, 2.975, 8.007], [9.44, 6.444, 12.537], [6.768, 6.92, 7.258], [9.789, 1.638, 8.564], [0.836, 6.633, 6.517], [2.397, 0.584, 12.839], [7.237, 9.408, 7.012], [5.031, 10.176, 10.958], [9.212, 0.551, 12.419], [10.513, 2.879, 12.623], [3.229, 7.18, 5.444], [1.272, 0.677, 5.184], [9.277, 5.031, 13.365], [6.506, 3.315, 13.711], [6.137, 8.56, 9.283], [0.408, 6.7, 17.072], [5.757, 5.579, 18.847], [2.911, 7.383, 17.139], [10.176, 5.74, 22.701], [2.119, 5.746, 22.74], [7.687, 3.997, 20.932], [1.822, 6.075, 15.641], [0.971, 0.49, 22.321], [2.672, 9.512, 13.115], [10.213, 3.989, 20.743], [2.12, 9.239, 22.74], [3.894, 5.815, 15.336], [4.92, 5.752, 22.682], [2.186, 9.805, 15.264], [3.551, 9.244, 21.205], [1.69, 3.76, 18.709], [4.226, 5.693, 17.425], [0.69, 9.2, 18.213], [4.922, 2.251, 22.683], [3.283, 9.032, 19.078], [10.213, 7.491, 20.744], [4.962, 7.496, 20.723], [0.104, 9.813, 15.574], [2.48, 4.482, 17.038], [8.804, 5.747, 21.228], [5.72, 0.41, 17.1], [8.803, 2.247, 21.228], [0.971, 7.492, 22.322], [7.689, 7.499, 20.932], [6.212, 0.5, 22.315], [4.92, 9.249, 22.679], [4.539, 9.246, 17.386], [0.972, 3.991, 22.322], [2.433, 0.492, 20.922], [4.96, 3.995, 20.727], [8.477, 2.335, 19.084], [7.996, 8.926, 15.43], [5.95, 2.175, 18.908], [6.213, 3.998, 22.315], [7.91, 3.961, 17.109], [8.334, 7.604, 17.627], [7.36, 5.749, 22.745], [8.585, 9.538, 19.141], [2.435, 3.995, 20.925], [10.176, 9.248, 22.7], [9.443, 9.277, 17.288], [5.492, 7.392, 17.238], [2.122, 2.241, 22.74], [0.399, 6.729, 12.033], [6.213, 7.499, 22.312], [2.886, 5.737, 19.138], [6.054, 9.255, 18.9], [6.747, 7.393, 18.878], [9.154, 5.759, 17.347], [4.173, 9.114, 15.364], [3.552, 2.244, 21.208], [7.363, 2.251, 22.75], [7.685, 0.501, 20.933], [6.855, 3.879, 18.921], [7.36, 9.25, 22.746], [3.551, 5.746, 21.208], [7.144, 0.515, 18.668], [2.432, 7.494, 20.92], [8.803, 9.25, 21.226], [8.285, 5.664, 19.166], [3.196, 2.447, 19.047], [0.82, 2.011, 17.986], [4.96, 0.497, 20.726], [10.18, 2.241, 22.696], [10.211, 0.488, 20.741], [1.824, 7.68, 18.754], [9.588, 2.473, 17.239], [8.582, 0.642, 17.114], [9.3, 9.847, 13.998], [4.344, 1.955, 17.401], [6.774, 4.344, 15.374], [4.32, 7.601, 14.031], [3.7, 4.657, 13.731], [5.265, 3.881, 16.853], [10.359, 4.286, 17.955], [1.794, 7.777, 14.709], [1.764, 5.57, 11.793], [8.044, 6.07, 15.586], [1.75, 0.414, 18.584], [6.331, 7.137, 14.064], [3.35, 6.272, 12.756], [1.968, 1.065, 14.323], [1.741, 7.815, 12.779]]}, "run_times": ["melt and quench of 2 cells with the learned potential PET-MAD, 64 runs (160 atoms): 4,083 to 8,524 s each on 4 vCPUs (AMD EPYC).", "r²SCAN relaxation, 127 runs (160 atoms): 105 to 904 s each on 16 vCPUs (AMD EPYC, Intel Xeon).", "HSE06 single point, 4 runs (160 atoms): 442 to 1,433 s each on 16 vCPUs (AMD EPYC, Intel Xeon)."]}